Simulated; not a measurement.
{"material": "amorphous Hf₆₇Si₂₇Al₆ oxide", "nominal_atomic_percent": {"Al": 2.02, "Hf": 22.56, "O": 66.33, "Si": 9.09}, "how_its_cells_were_made": "The learned potential PET-MAD-S 1.6 cooled 6 melts of about 99 atoms (starting temperature 4100 to 4400 K) at 91 to 98 K/ps, with its pressure corrected to DFT's, to 45% of their starting temperature, and then to 300 K in a few ps. VASP, in r²SCAN+rVV10 without spin, then relaxed each glass's atoms and volume at 0 K. Springs kept the hot anions from pairing. So fast a quench leaves more disorder than a real glass has, and the composition may really crystallise or unmix.", "cell": "Number 3 of 6. One cell's values scatter about the glass's.", "atoms_in_the_cell": {"Al": 2, "Hf": 22, "O": 65, "Si": 9}, "structure": {"method": "A learned potential's quench, last relaxed in r²SCAN+rVV10 by our DFT code.", "cubic_cell_side_angstrom": 10.494, "positions_angstrom": {"Al": [[1.87, 7.8, 10.0], [0.78, 1.41, 0.88]], "Hf": [[2.72, 3.06, 5.77], [6.85, 6.4, 9.12], [0.51, 5.68, 5.24], [3.62, 7.52, 4.57], [8.22, 8.38, 4.4], [10.36, 3.35, 3.07], [7.15, 3.7, 0.5], [1.06, 5.39, 8.32], [8.27, 3.75, 7.72], [9.95, 8.22, 7.21], [9.42, 8.46, 10.49], [8.04, 0.57, 2.24], [5.68, 4.55, 5.88], [4.36, 1.37, 0.79], [5.51, 1.43, 7.89], [8.54, 0.94, 9.37], [6.49, 7.4, 1.77], [8.23, 1.18, 5.63], [6.64, 8.95, 7.07], [2.95, 10.3, 6.59], [5.25, 10.03, 3.36], [4.69, 4.43, 2.71]], "O": [[7.23, 0.3, 7.8], [8.01, 7.77, 8.11], [7.81, 6.64, 3.26], [7.27, 9.1, 2.61], [8.91, 1.92, 3.78], [0.76, 4.96, 10.22], [9.46, 7.2, 5.39], [4.96, 8.03, 2.96], [6.09, 0.81, 1.93], [6.42, 8.31, 5.25], [3.43, 5.98, 3.04], [7.0, 5.27, 7.2], [3.78, 9.63, 4.69], [2.02, 1.06, 5.13], [9.67, 9.75, 8.74], [3.99, 1.62, 6.55], [6.78, 0.38, 4.47], [1.07, 3.6, 4.65], [8.07, 10.0, 0.23], [4.61, 2.45, 9.44], [6.52, 4.46, 3.96], [3.23, 8.16, 6.65], [9.93, 4.7, 7.33], [3.52, 8.75, 9.26], [9.18, 1.93, 7.29], [2.42, 2.07, 0.44], [0.97, 9.61, 7.23], [4.71, 6.14, 5.46], [5.31, 3.09, 1.37], [5.34, 4.97, 9.58], [10.16, 0.19, 1.52], [6.06, 5.46, 1.6], [0.72, 5.34, 2.81], [0.12, 1.26, 9.63], [10.18, 8.17, 1.83], [0.83, 6.85, 6.91], [2.13, 7.09, 1.07], [2.29, 0.71, 8.33], [5.38, 7.38, 7.94], [0.19, 7.33, 9.25], [3.71, 1.06, 2.93], [7.16, 2.52, 9.09], [2.74, 4.44, 1.41], [8.24, 2.01, 0.77], [1.19, 1.7, 2.78], [5.3, 0.19, 9.75], [9.19, 4.66, 4.44], [8.57, 9.57, 6.12], [1.73, 7.07, 4.5], [1.22, 9.47, 10.12], [2.0, 4.69, 6.63], [4.04, 9.8, 1.16], [8.07, 4.81, 9.56], [1.65, 9.72, 3.1], [7.96, 7.12, 0.28], [9.51, 9.83, 3.74], [2.64, 3.99, 9.26], [8.4, 4.23, 2.09], [4.15, 3.62, 4.53], [4.43, 3.92, 7.34], [2.78, 6.6, 8.8], [6.85, 2.65, 6.36], [0.33, 3.12, 1.07], [5.66, 7.99, 10.46], [4.93, 10.01, 7.27]], "Si": [[4.69, 9.27, 10.29], [2.23, 0.71, 3.54], [1.74, 3.73, 0.25], [3.78, 7.61, 8.04], [7.97, 5.03, 3.44], [4.24, 3.96, 8.96], [0.13, 9.51, 2.59], [2.07, 5.87, 2.09], [0.89, 10.45, 8.78]]}}, "density": {"method": "The volume that VASP's r²SCAN+rVV10 gave after the learned potential's quench.", "known_error": "It was 4% from the measured density (root mean square) in 45 oxide glasses and dense films.", "g_per_cm3": 7.58}, "thermal_conductivity": {"method": "Calculated by the harmonic theory of Allen and Feldman, in r²SCAN+rVV10 without spin, by our plane-wave PAW DFT code. That relaxed the cell's atoms again at its volume, to 0.003 eV/Å, and found its force constants by perturbation theory, at 500 eV and Γ. They were interpolated to 4×4×4 wavevectors, with the long-ranged forces of the Born charges. A mode's diffusivity sums its couplings to the others by the heat flux, and we gave that sum's delta function a Gaussian's standard deviation of 1.3 meV, which is four spacings of the lower half of the modes. The modes have Bose–Einstein statistics, and the structure is frozen at every temperature. Anharmonicity, the long free paths of sound waves, any electrons' heat and a film's interfaces are left out.", "known_error": "It usually reads low, and it failed its check on films. For about 55 bulk oxide glasses at room temperature, it gave a median 0.8 of the measured value, and 0.65 to 1.1 for eight in ten. About a quarter of those were measured as diffusivities, which we multiplied by our own heat capacities. For 19 oxide and nitride films the median was 0.8 too, but that range was 0.5 to 1.6, and it predicted the changes between one laboratory's films no better than assuming none. In–Zn and In–Ga–Zn oxides read 0.45 to 0.75, and no oxide of Hf or Zr could be checked. Other temperatures are nearly unchecked, and the cold values can be much lower still, as Si₃N₄'s was at 100 K.", "at_300_k_w_per_m_k": 0.771, "along_x_y_and_z_at_300_k_w_per_m_k": [0.735, 0.806, 0.772], "by_temperature_w_per_m_k": {"100 K": 0.364, "150 K": 0.511, "200 K": 0.624, "250 K": 0.709, "300 K": 0.771, "400 K": 0.853, "500 K": 0.9, "600 K": 0.929}}, "dielectric_response": {"method": "Perturbation theory in r²SCAN+rVV10 by our DFT code, on a shifted 2×2×2 mesh, with the ions' part from the harmonic modes at Γ. One soft mode can dominate that part in a cell.", "known_error": "These weren't themselves checked against measurements. In 356 oxide cells both constants were a median 2% above those of a method in VASP, whose static constant erred by about 25% against measured oxides. That one was 1.6 to 1.8 times too high for five of nine films with much La or Zr, and only 0.4 to 0.6 of the four highest measured constants, those of Nb₂O₅, SrTa₂O₆, LaLuO₃ and a bismuth borate.", "electronic_dielectric_constant": 3.85, "static_dielectric_constant": 16.3, "mean_born_charges_e": {"Al": 3.06, "Hf": 4.87, "O": -2.23, "Si": 3.52}}, "run_times": ["r²SCAN+rVV10 relaxation, perturbation theory with a field and Allen–Feldman sums in our DFT code (98 atoms): 639 s on 16 vCPUs (AMD EPYC)."]}